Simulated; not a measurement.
{"formula": "La5Ir2Ag", "space_group": "I4/mcm", "property": "relaxed structure and formation energy", "method": {"name": "r²SCAN", "program": "dft", "known_error": "On alloys and other crystals with few anions or none in our tests, it missed measured formation enthalpies by 0.05 eV per atom and volumes by 1.5% on average. Its competing phases and elements may have used any of our builds. Put on one zero, their energies agreed within 0.13 meV per atom in nine of ten, but about one magnetic run in fifty ended in another state."}, "notes": ["A learned potential took the relaxation's first steps, and DFT finished it. No distortion of lower symmetry was looked for, except any that an order of spins or orbitals brings, so the crystal may be unstable against one.", "The values with spin–orbit coupling rest on a further run, with no atom moved and the spins started along c. All the others leave it out.", "The hull is built from a list of measured and predicted phases of these elements, in the same method. Most of those were relaxed by a learned potential and then loosely by DFT, which in a few left the potential's cell as it was.", "In our tests the cohesive energies of 22 transition metals missed by 0.4 eV per atom on average, and a compound carries its elements' errors in proportion.", "The states at the Fermi level are averaged over about 0.1 eV.", "A label such as La1 counts that element's sites, in the structure's order.", "The formation energy is relative to double hcp La, fcc Ir and fcc Ag.", "Our list of phases has no other structure of this formula, so none was compared."], "caution": "Some of these results are doubtful; see the notes after them.", "structure": {"cell": {"a": 8.052, "c": 14.28}, "sites": [["La", "4c", 0, 0, 0], ["La", "16l", 0.1607, 0.6607, 0.1312], ["Ir", "8h", 0.3607, 0.8607, 0], ["Ag", "4a", 0, 0, 0.25]], "relaxed_in": "r²SCAN", "before_relaxation": {"source": "a calculated one from the Alexandria database", "space_group": "I4/mcm", "cell": {"a": 8.081, "c": 14.221}, "sites": [["La", "4c", 0, 0, 0], ["La", "16l", 0.1612, 0.6612, 0.1317], ["Ir", "8h", 0.3605, 0.8605, 0], ["Ag", "4a", 0, 0, 0.25]]}}, "values": {"formation_energy_eV_per_atom": -0.574, "energy_above_hull_meV_per_atom": 14, "cohesive_energy_eV_per_atom": 5.17, "band_gap_eV": 0.0, "states_at_fermi_level_per_eV_per_atom": 1.03, "unenhanced_sommerfeld_coefficient_mJ_per_K2_per_mol_of_atoms": 2.43, "density_g_per_cm3": 8.52, "volume_Å3_per_atom": 28.93, "magnetic_order": "ferromagnetic", "kind_of_order_is_decided_in_this_method": true, "net_moment_μB_per_formula_unit": 0.81, "formation_energy_with_spin_orbit_eV_per_atom": -0.566, "band_gap_with_spin_orbit_eV": 0.0, "states_at_fermi_level_with_spin_orbit_per_eV_per_atom": 1.06, "dimensions_of_bonding": 3, "is_polar": false, "nearest_neighbours_Å": {"La–Ir": 2.95, "La–Ag": 3.47}, "neighbours": {"La1": "4 Ir at 3.11 Å, 8 La at 3.56 Å and 2 Ag at 3.57 Å", "La2": "3 Ir (1 at 2.95 and 2 at 3.06 Å), 2 Ag at 3.47 Å and 5 La at 3.56 to 3.96 Å", "Ir": "8 La (2 at 2.95, 4 at 3.06 and 2 at 3.11 Å) and 1 Ir at 3.17 Å", "Ag": "10 La (8 at 3.47 and 2 at 3.57 Å)"}, "lowest_mixture_of_other_formulas": [{"formula": "La4Ir2Ag", "space_group": "Pnma", "share_of_atoms": 0.438, "formation_energy_eV_per_atom": -0.65, "structure_is_by_analogy": true}, {"formula": "La7Ir3", "space_group": "P6_3mc", "share_of_atoms": 0.312, "formation_energy_eV_per_atom": -0.635, "structure_is_from": "the Materials Project"}, {"formula": "La5IrAg2", "space_group": "Pnma", "share_of_atoms": 0.25, "formation_energy_eV_per_atom": -0.418, "structure_is_by_analogy": true}], "energy_above_that_mixture_meV_per_atom": 14}, "notes_on_the_results": {"notes": ["The relaxed crystal is itself among the listed phases, one from Alexandria.", "DFT often gives a metal weak moments that the real one lacks, so this one's may not be real."]}, "run_times": {"relaxation_and_ground_state": ["The learned potential PET-MAD, first guess at the structure, which DFT may not use (16 atoms): 13 s on 4 vCPUs (Intel Xeon).", "r²SCAN single point, 7 runs (16 atoms): from 10 s (75 k-points, light settings) to 29 s (75 k-points, spin-polarised, light settings) on 4 vCPUs (AMD EPYC), summing to 2.7 min.", "r²SCAN single point, 4 runs (16 atoms, spin-polarised): from 32 s to 47 s (both of those: 75 k-points, light settings) on 16 vCPUs (AMD EPYC), summing to 2.8 min.", "r²SCAN relaxation (16 atoms, 5×5×5 k-mesh, spin-polarised, 5 steps): 36 s on 16 vCPUs (AMD EPYC).", "r²SCAN single point with band energies (16 atoms, 200 k-points, bands at 61 k-points, spin-polarised): 58 s on 16 vCPUs (AMD EPYC).", "r²SCAN single point with density of states (16 atoms, 75 k-points, 600-point k-mesh for the density of states, spin-polarised): 41 s on 16 vCPUs (AMD EPYC).", "r²SCAN+SOC single point with density of states (16 atoms, 75 k-points, 600-point k-mesh for the density of states): 2.8 min on 16 vCPUs (AMD EPYC).", "Together these used 2.3 vCPU-hours."]}}